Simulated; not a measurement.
{"formula": "KMnF3", "space_group": "Pm-3m", "property": "surface energy and band edges", "of": {"face": "(2 1 0)", "termination": "half a plane of KF, with MnF2 at 0.94 Å beneath it as cut"}, "method": {"name": "r²SCAN+U (U = 1.7 eV on Mn) on a slab, with HSE06 for the band edges that are marked so", "program": "dft", "known_error": "Magnets with a gap are untested, and on ten faces of other crystals ionisation energies were on average 0.8 eV too low in r²SCAN and 0.4 eV off in HSE06, and up to 1.7 and 1.1 too low. No slab in those tests had a U."}, "notes": ["The slab was started in the crystal's magnetic order, and no other was tried at the face.", "The band edges are the crystal's own, and leave out the face's states in the gap.", "The moments are sizes, for each element's outermost atoms, however deep those lie. Each is within a sphere whose radius is about 0.4 of its atom's shortest bond, so a change in that bond at the face changes the value by that alone.", "The cut leaves half of one plane on each side, and a face that ends in a whole plane can have very different values.", "The cut breaks 25.4 K–F (2.97 Å) and 7.6 Mn–F (2.10 Å) bonds per nm², for the two new faces together.", "With a U, the d or f electrons at a face may have several states, and no other was sought.", "The slab is bare and stoichiometric. A learned potential (PET-OMat) chose its cut and starting positions, from which r²SCAN+U relaxed it, with its middle held. A reconstruction may have been missed.", "The remaining notes are on the crystal's structure and ground state.", "In our tests on five chlorides and bromides, the gap in r²SCAN with a U was up to 1.5 eV too narrow. We have tested no fluoride, whose gap may be several eV too narrow.", "r²SCAN+U can choose the wrong magnetic order, or give one to a crystal that really has none."], "values": {"surface_energy_J_per_m2": 0.63, "ionisation_energy_eV": 4.64, "electron_affinity_eV": 0.57, "ionisation_energy_hse06_eV": 5.36, "electron_affinity_hse06_eV": 0.26, "gap_at_face_eV": 2.83, "filled_surface_states_above_valence_top_eV": 0.25, "empty_surface_states_below_conduction_bottom_eV": 0.98, "tensile_surface_stress_averaged_over_directions_N_per_m": 0.4, "outer_atoms_move_out_from_slab_middle_A": {"F": -0.28, "K": -0.31}, "moment_within_spheres_of_topmost_atoms_μB": {"Mn": 4.0}, "their_moment_within_spheres_in_the_crystal_μB": {"Mn": 4.23}}, "structure": {"cell": {"a": 4.197}, "sites": [["K", "1a", 0, 0, 0], ["Mn", "1b", 0.5, 0.5, 0.5], ["F", "3c", 0, 0.5, 0.5]], "relaxed_in": "r²SCAN+U (U = 1.7 eV on Mn)", "starting_structure": "a measured one from the Crystallography Open Database", "slab": {"atoms": 90, "thickness_A": 16.9, "surface_cell": {"a": 8.39, "b": 10.28, "gamma": 114.1}}}, "ground_state": {"method": "r²SCAN+U", "program": "dft", "energy_above_hull_meV_per_atom": 0, "magnetic_order": "antiferromagnetic"}, "notes_on_the_results": {"notes": ["Another cut of this face gives 0.68 J/m², as the mean of its two sides."]}, "run_times": {"this_property": ["The learned potential PET-OMat, first guess at the structure, which DFT may not use (10 atoms): 7 s on 4 vCPUs (AMD EPYC).", "The learned potential PET-OMat, screening and relaxations of candidate slabs, 3 runs (at most 96 atoms): from 82 s (1 face) to 2.8 min (7 faces) on 16 vCPUs (AMD EPYC), summing to 5.7 min.", "r²SCAN+U single point, 12 runs (spin-polarised, cell with vacuum): from 18 s (40 atoms, 6 k-points) to 86 s (90 atoms, 9 k-points) on 16 vCPUs (AMD EPYC), summing to 8.5 min.", "r²SCAN+U single point, 6 runs (spin-polarised): from 9 s (10 atoms, 96 k-points) to 48 s (30 atoms, 16 k-points, cell with vacuum) on 4 vCPUs (AMD EPYC), summing to 2.5 min.", "r²SCAN+U relaxation in a fixed cell, 8 runs (spin-polarised, cell with vacuum): from 15 s (30 atoms, 9 k-points, 4 steps) to 1.7 min (90 atoms, 4 k-points, 7 steps) on 16 vCPUs (AMD EPYC), summing to 6.4 min.", "r²SCAN+U single point with band energies, 4 runs (spin-polarised, cell with vacuum): from 55 s (50 atoms, 16 k-points, bands at 17 k-points) to 4.2 min (90 atoms, 9 k-points, bands at 15 k-points) on 16 vCPUs (AMD EPYC), summing to 9.2 min.", "r²SCAN+U single point with band energies (10 atoms, 4×4×4 k-mesh, bands at 1 k-point, spin-polarised): 6 s on 4 vCPUs (AMD EPYC).", "HSE06 single point (10 atoms, 4×4×4 k-mesh, spin-polarised): 9 s on 16 vCPUs (AMD EPYC).", "HSE06 single point, 4 runs (spin-polarised, cell with vacuum): from 1.7 min (30 atoms, 9 k-points) to 3.2 min (60 atoms, 4 k-points) on 16 vCPUs (AMD EPYC), summing to 10 min.", "Together these used 11 vCPU-hours.", "These runs were for 4 cuts of its faces together."]}}